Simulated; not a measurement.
{"formula": "CuInV4S8", "space_group": "I-4m2", "property": "band gap and magnetic moments under pressure", "method": {"name": "r²SCAN, from cells of slightly less and more volume with the shape and atoms relaxed, at 0 K", "program": "dft", "known_error": "In our tests of r²SCAN on nine mostly stiff crystals without moments, the gap's dE/d ln V was on average 1.0 eV from the measured one and its dE/dP 7 meV per GPa, though a soft crystal's error per GPa can be many times that, and those tests say nothing of a magnet's slopes."}, "notes": ["The remaining notes are on the crystal's structure and ground state.", "r²SCAN can choose the wrong magnetic order, or give one to a crystal that really has none."], "caution": "Some of these results are doubtful; see the notes after them.", "values": {"gap_slope_with_pressure_meV_per_GPa": 1.6, "gap_slope_with_log_volume_eV": -0.15, "least_direct_gap_slope_with_log_volume_eV": -0.35, "log_moment_slope_with_log_volume": 0.45, "hydrostatic_bulk_modulus_GPa": 92.6}, "structure": {"cell": {"a": 7.218, "c": 9.885}, "sites": [["Cu", "2a", 0, 0, 0], ["In", "2c", 0, 0.5, 0.25], ["V", "8i", 0.2622, 0, 0.3557], ["S", "8i", 0.2189, 0, 0.6123], ["S", "8i", 0.2668, 0, 0.1215]], "relaxed_in": "r²SCAN", "starting_structure": "a calculated one, made by putting other elements into a structure from the Materials Project or the Crystallography Open Database and relaxing it with the learned potential PET-OMat"}, "ground_state": {"method": "r²SCAN", "program": "dft", "energy_above_hull_meV_per_atom": 0, "band_gap_eV": 0.56, "magnetic_order": "antiferromagnetic", "kind_of_order_is_decided_in_this_method": false}, "notes_on_the_results": {"notes": ["With 2% less and more volume (steps of 0.02 in ln V), and the shape and atoms relaxed, in the same magnetic order, the pressure changes by +1.93 and −1.77 GPa, which is a bulk modulus of 92.6 GPa. Each 1% of volume changes a by 0.28% and c by 0.43%.", "The r²SCAN gap changes by +4 meV when squeezed and by −2 meV when stretched, so dE/d ln V is −0.15 eV and dE/dP is 1.6 meV per GPa.", "The least direct gap changes by +8 meV when squeezed and by −6 meV when stretched, so its dE/d ln V is −0.35 eV and its dE/dP is 3.8 meV per GPa.", "The integral of the spin density's size, which is 0.66 μB per atom, changes by −0.91% when squeezed and by +0.90% when stretched, so d ln m/d ln V is 0.45.", "A slope of under 1 eV in the volume is within the method's error, so even its sign is unsure.", "The remaining notes are on the crystal's structure and ground state.", "The crystal's relaxation began in space group F-43m with 14 atoms in the primitive cell, and didn't keep that symmetry.", "The magnetic order is undecided, since the states that were compared may fill their orbitals differently.", "Against the structure on which the magnetic orders were first compared, the lowest one's relaxation strains the crystal by up to 1.9% and shifts atoms by up to 0.11 Å.", "Without a U, the gap in r²SCAN of a compound with moments on an open d shell can be several times too narrow."]}, "run_times": {"this_property": ["r²SCAN relaxation in a fixed cell, 5 runs (28 atoms, 72 k-points, spin-polarised): from 34 s (1 step) to 83 s (6 steps) on 16 vCPUs (AMD EPYC), summing to 5.4 min.", "r²SCAN single point with band energies, 3 runs (28 atoms, 72 k-points, bands at 22 k-points, spin-polarised): 38 to 50 s each on 16 vCPUs (AMD EPYC), summing to 2.2 min.", "Together these used 2.0 vCPU-hours."]}}